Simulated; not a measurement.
{"formula": "CsFeTiSe3", "space_group": "P2_1/m", "property": "Bader charges", "method": {"name": "r²SCAN+rVV10, with Bader's analysis of the density", "program": "our DFT code", "known_error": "In our tests on over 100 crystals, our DFT code's and VASP's mean charges of an element differed by 0.01 e in the median, and by about 0.3 e at most, in perchlorates, where our DFT code's match a calculation with all the electrons."}, "notes": ["Sites are numbered by element in the order of the structure's list, and are given only where an element's atoms differ by 0.05 e or more.", "A Bader charge is not an oxidation state: in a salt it's usually smaller, and in an alloy it also counts how the atoms share the space.", "Our own script averages the atoms' charges, and gives any maximum of the density on a bond between two like atoms of a non-metal or metalloid to those atoms.", "Electrons between the atoms, as in an electride, count as an atom's unless the density has a maximum there.", "The remaining notes are on the crystal's structure and ground state.", "Without a U, r²SCAN+rVV10 can turn an insulating sulfide or selenide with moments into a metal, as r²SCAN did GaV₄S₈ in our tests, though most such metals had no gap in HSE06 either.", "r²SCAN+rVV10 can give a metal moments that are too large, or that the real one lacks, and can choose the wrong order.", "r²SCAN puts the magnetic metals Cr, Fe and Co too low in energy beside many of their compounds, so this crystal's energy above the hull may be too high."], "caution": "The crystal's structure or ground state is in some doubt; see the notes after the results.", "structure": {"cell": {"a": 9.271, "b": 3.788, "c": 10.038, "beta": 118.02}, "sites": [["Cs", "2e", 0.0262, 0.25, 0.2544], ["Fe", "2e", 0.5211, 0.25, 0.5951], ["Ti", "2e", 0.4759, 0.25, 0.1405], ["Se", "2e", 0.33, 0.25, 0.8546], ["Se", "2e", 0.668, 0.25, 0.4417], ["Se", "2e", 0.7199, 0.25, 0.8571]], "relaxed_in": "r²SCAN+rVV10", "starting_structure": "a calculated one from the Alexandria database"}, "values": {"mean_charges_e": {"Cs": 0.79, "Fe": 0.73, "Ti": 1.65, "Se": -1.06}, "charges_of_unlike_sites_e": {"Se1": -1.07, "Se2": -1.0, "Se3": -1.09}, "mean_basin_volumes_Å3": {"Cs": 36.0, "Fe": 13.0, "Ti": 10.3, "Se": 31.6}}, "ground_state": {"method": "r²SCAN+rVV10", "program": "our DFT code", "energy_above_hull_meV_per_atom": 31, "magnetic_order": "ferrimagnetic", "kind_of_order_is_decided_in_this_method": false}, "notes_on_the_results": {"notes": ["The remaining notes are on the crystal's structure and ground state.", "The magnetic order is undecided, since the lowest states are too close to rank with confidence."]}, "run_times": {"this_property": ["Our DFT code, r²SCAN+rVV10 single point with Bader charges (12 atoms, 320 k-points, spin-polarised): 2.8 min on 16 vCPUs (Intel Xeon)."]}}